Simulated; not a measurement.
{"material": "amorphous SiO₂/largely crystalline HfO₂ with an oxide layer of 50% Dy and 50% Ra", "family": "dipole layers between amorphous silica and largely crystalline hafnia", "design": {"dopant": "Dy", "codopant": "Ra", "share": 50}, "added_cations_1e14_per_cm2": {"Dy": 3.63, "Ra": 3.63}, "method": "Learned potentials made this structure. NEP89 quenched the two films, and PET-MAD relaxed them, and then, with every mass set to 25 u, melted the middle of the stack at 5000 K, held it at 3200 K for 4.5 ps, cooled it to 1400 K in 9 ps and then to 100 K, and relaxed it. r²SCAN in our DFT code at 500 eV (PAW, Γ point, dipole correction) then relaxed it for up to 12 steps, towards 0.12 eV/Å. Atoms tagged 0 stayed where the potentials put them, and those tagged 2 moved as one body. The undoped stacks' and crystalline oxides' values were calculated beforehand in our DFT code, with the same PAW files. A threshold shift is the vacuum step of a blank, which is the same stack with a layer of HfO₂, less this stack's. The learned potential is poor for open 4f shells, so it melted Y in place of Dy, and only the DFT relaxation tells the two apart. There Dy is trivalent, with its 4f electrons held in the core, so their levels are left out of the gap.", "check_against_measurements": "This method missed its check: for six elements, differences between mean shifts were 0.32 V off, where 0.25 was allowed and predicting no change gives 0.44. That supports a large change's direction, and not its size. The other quantities are unchecked. Measured with Dy alone, in other stacks: about −0.25 V from a 1 nm cap, of which an unknown share reached the interface (Van Elshocht et al., Journal of Vacuum Science and Technology B 27, 209, 2009). No measured shift was compared for Ra.", "limits": "There is no silicon channel, gate metal or fixed charge, and the layer was put at the interface by hand. The potentials have no explicit long-range electrostatics. PET-MAD's energies favour large dipoles more than r²SCAN's do, so it probably exaggerates differences between layers. The slab's free faces can set its gap. The melt's height is fixed by an assumed volume for each oxide, which the added thickness mostly repeats.", "note": "This is one small glass. Its step scatters from glass to glass by 0.6 to 1.2 V, depending on the layer, so only the mean of many is a prediction. A state's shares are as our DFT code divides it among the atoms, and another division would give other shares.", "caution": "Some of these results are doubtful; see the notes after them.", "zero_of_the_shifts": "The blank only adds HfO₂ to HfO₂, which should shift nothing, yet its vacuum step lies 0.26 ± 0.05 V from that of the stack with no layer, for an unknown cause. So the zero of these shifts is unsure by about that much, and those from the blank were mostly more negative than the measured ones.", "threshold_shift_of_all_cells_V": {"mean": -0.805, "standard_error": 0.084, "cells": 126, "mean_from_the_stack_with_no_layer": -0.534}, "r2SCAN": {"vacuum_step_hafnia_less_silica_eV": -1.171, "slab_gap_eV": 4.312, "highest_filled_state_shares": {"O": 0.89, "Si": 0.03, "Hf": 0.01, "Ra": 0.06, "Dy": 0.01}, "lowest_empty_state_shares": {"O": 0.59, "Si": 0.03, "Hf": 0.12, "Ra": 0.22, "Dy": 0.03}, "threshold_shift_V": 0.144, "largest_force_left_eV_per_angstrom": 0.226, "dopants": {"Dy": {"effective_coordination_number": 5.37, "oxygen_bond_angstrom": 2.284, "share_of_its_oxygens_on_Si": 0.47, "share_of_its_oxygens_on_Hf": 0.53}, "Ra": {"effective_coordination_number": 5.22, "oxygen_bond_angstrom": 2.736, "share_of_its_oxygens_on_Si": 0.32, "share_of_its_oxygens_on_Hf": 0.68}}, "Si_O_Si_bridges": 44, "oxygens_on_one_Si": 8, "O_O_bonds": 0}, "structure_from_the_learned_potentials": {"cell_angstrom": [10.5, 10.5, 29.0], "elements": "O Si O Si O O O O O O Si O Si O O O O Si O Si O O O Si O O Si O O O O Si Si Si O O Si O Si O O O O O O O Si Si Si O Si O Si Si O Si O O O O Si O Si Si O O O O O O Si O O Hf O O O O O O O Hf O O Hf O O Hf Hf Hf Hf O O O O O Hf O O O O O Hf O Hf Hf Hf O Hf O Hf Hf O O O Hf O Hf Hf O O O O Hf O O O O O O Hf O O Hf O O Hf O O Hf Hf O O O Ra Dy Dy O Ra O O O Dy O Dy Ra O O Ra O O O", "tags": "100011000101101101011011100110011111000111001110001001111000010000000100112112122211122211122211212112212121122112112112212212222112221121122211111111111111111111", "positions_angstrom": [[1.597, 3.405, 10.016], [8.499, 0.38, 6.285], [6.005, 5.307, 7.877], [9.253, 5.872, 6.82], [8.303, 2.691, 11.455], [4.186, 3.993, 9.285], [2.183, 1.842, 8.066], [8.112, 10.235, 7.728], [0.698, 2.908, 6.145], [6.179, 8.993, 9.082], [9.8, 2.844, 6.992], [8.503, 5.041, 10.069], [1.028, 2.047, 9.191], [5.594, 0.103, 7.258], [5.877, 1.968, 12.138], [10.374, 9.479, 14.991], [1.512, 9.627, 7.734], [6.297, 8.132, 10.446], [10.091, 1.973, 8.329], [8.897, 6.574, 9.689], [2.666, 5.848, 10.135], [7.318, 10.379, 5.273], [6.799, 0.922, 9.732], [3.0, 4.264, 10.285], [6.062, 8.936, 11.769], [7.854, 5.862, 5.988], [1.434, 7.113, 5.971], [10.267, 6.803, 10.591], [2.883, 8.374, 9.692], [1.994, 0.681, 5.705], [9.397, 4.352, 7.358], [2.534, 6.789, 13.296], [0.406, 8.815, 13.639], [1.096, 0.882, 11.924], [1.861, 8.087, 14.057], [5.131, 6.953, 10.257], [5.011, 2.874, 6.07], [5.503, 6.865, 5.77], [4.252, 7.87, 5.778], [6.568, 3.463, 9.992], [3.363, 7.482, 12.1], [0.821, 0.915, 10.324], [9.069, 6.907, 8.083], [4.816, 9.271, 5.062], [1.325, 5.866, 12.642], [3.478, 4.061, 11.842], [8.203, 4.359, 11.538], [2.5, 8.381, 8.126], [2.096, 2.129, 6.461], [8.59, 2.023, 6.262], [3.556, 7.137, 10.507], [5.71, 4.23, 5.489], [5.738, 3.947, 8.753], [10.323, 6.329, 12.136], [9.498, 4.957, 12.433], [6.859, 2.1, 10.854], [0.687, 9.882, 12.458], [1.685, 7.072, 7.59], [0.053, 6.23, 5.852], [9.991, 10.393, 5.979], [1.025, 9.971, 6.204], [6.9, 4.766, 12.385], [6.66, 10.376, 8.44], [6.28, 5.552, 6.276], [3.852, 8.416, 7.244], [5.303, 1.534, 5.188], [3.381, 3.003, 6.036], [5.571, 2.79, 7.614], [1.128, 8.597, 5.376], [2.578, 1.371, 12.264], [5.718, 0.02, 5.635], [2.946, 6.941, 5.285], [9.111, 7.711, 19.09], [10.21, 9.284, 19.679], [6.58, 9.053, 22.118], [6.631, 7.393, 18.242], [0.104, 9.842, 17.832], [6.577, 3.806, 22.12], [8.197, 6.517, 15.947], [8.33, 3.48, 23.931], [8.33, 8.732, 23.932], [4.828, 4.921, 22.413], [6.27, 4.899, 18.02], [4.777, 7.44, 19.866], [6.592, 3.198, 16.866], [10.078, 9.054, 22.115], [1.336, 1.038, 23.878], [8.328, 10.169, 22.405], [3.578, 3.71, 19.216], [3.122, 0.714, 19.731], [6.29, 6.282, 16.464], [10.082, 1.08, 21.924], [4.83, 1.038, 23.878], [3.076, 3.807, 22.12], [8.438, 10.4, 20.177], [1.408, 5.121, 20.294], [4.83, 10.168, 22.406], [3.064, 5.476, 18.244], [1.327, 3.478, 23.938], [6.335, 10.149, 18.132], [7.347, 2.193, 18.46], [6.579, 6.33, 21.929], [3.078, 7.584, 23.51], [8.281, 5.203, 20.282], [3.078, 2.331, 23.505], [3.819, 1.496, 16.142], [10.079, 2.334, 23.506], [4.781, 2.125, 19.689], [9.886, 5.33, 16.226], [1.324, 8.731, 23.932], [1.329, 4.919, 22.413], [10.094, 6.115, 19.769], [4.804, 4.932, 20.323], [3.081, 1.084, 21.918], [0.922, 6.605, 16.268], [2.812, 6.794, 19.766], [4.824, 3.478, 23.934], [6.409, 6.074, 19.759], [4.913, 8.719, 18.257], [10.082, 3.803, 22.119], [8.322, 1.041, 23.876], [3.594, 0.248, 17.828], [1.335, 6.291, 23.882], [1.327, 10.17, 22.405], [0.984, 7.669, 19.984], [3.083, 6.334, 21.926], [3.077, 9.059, 22.123], [10.078, 6.33, 21.928], [8.33, 6.29, 23.884], [3.32, 2.965, 14.702], [6.48, 0.854, 19.69], [6.577, 1.081, 21.92], [4.83, 8.728, 23.932], [6.58, 7.582, 23.51], [2.708, 0.075, 15.342], [2.911, 8.236, 18.267], [10.079, 7.586, 23.508], [8.357, 3.625, 16.134], [5.684, 4.638, 15.468], [6.577, 2.333, 23.503], [8.331, 4.92, 22.411], [4.829, 6.288, 23.888], [0.213, 1.989, 12.755], [2.095, 2.424, 19.385], [8.296, 9.053, 16.792], [5.213, 3.904, 13.31], [1.826, 3.434, 13.179], [7.787, 7.493, 10.372], [9.562, 1.696, 14.891], [3.349, 5.784, 14.221], [1.36, 10.341, 20.299], [5.776, 1.64, 15.782], [1.742, 8.937, 16.509], [3.871, 3.2, 17.291], [2.695, 4.881, 16.127], [4.503, 10.273, 13.024], [10.063, 4.93, 18.128], [9.966, 7.593, 13.105], [9.936, 2.5, 19.502], [0.685, 4.025, 15.253], [4.812, 10.121, 20.251], [5.043, 7.853, 16.346]]}, "structure_after_r2SCAN": {"cell_angstrom": [10.5, 10.5, 29.0], "elements": "O Si O Si O O O O O O Si O Si O O O O Si O Si O O O Si O O Si O O O O Si Si Si O O Si O Si O O O O O O O Si Si Si O Si O Si Si O Si O O O O Si O Si Si O O O O O O Si O O Hf O O O O O O O Hf O O Hf O O Hf Hf Hf Hf O O O O O Hf O O O O O Hf O Hf Hf Hf O Hf O Hf Hf O O O Hf O Hf Hf O O O O Hf O O O O O O Hf O O Hf O O Hf O O Hf Hf O O O Ra Dy Dy O Ra O O O Dy O Dy Ra O O Ra O O O", "tags": "100011000101101101011011100110011111000111001110001001111000010000000100112112122211122211122211212112212121122112112112212212222112221121122211111111111111111111", "positions_angstrom": [[1.569, 3.371, 10.006], [8.499, 0.38, 6.285], [6.005, 5.307, 7.877], [9.253, 5.872, 6.82], [8.354, 2.649, 11.353], [4.171, 3.962, 9.221], [2.183, 1.842, 8.066], [8.112, 10.235, 7.728], [0.698, 2.908, 6.145], [6.206, 9.018, 9.143], [9.8, 2.844, 6.992], [8.488, 5.01, 10.045], [1.024, 2.007, 9.182], [5.594, 0.103, 7.258], [6.007, 1.883, 12.155], [10.433, 9.438, 14.775], [1.512, 9.627, 7.734], [6.419, 8.146, 10.498], [10.091, 1.973, 8.329], [8.954, 6.525, 9.678], [2.738, 5.826, 10.08], [7.318, 10.379, 5.273], [6.805, 0.964, 9.672], [2.99, 4.224, 10.252], [6.344, 8.946, 11.847], [7.854, 5.862, 5.988], [1.434, 7.113, 5.971], [10.36, 6.674, 10.518], [2.936, 8.354, 9.678], [1.994, 0.681, 5.705], [9.397, 4.352, 7.358], [2.646, 6.642, 13.259], [0.548, 8.678, 13.531], [1.156, 0.654, 11.775], [1.946, 7.909, 14.053], [5.219, 6.997, 10.298], [5.011, 2.874, 6.07], [5.503, 6.865, 5.77], [4.252, 7.87, 5.778], [6.51, 3.483, 10.027], [3.429, 7.42, 12.073], [0.834, 0.764, 10.185], [9.069, 6.907, 8.083], [4.816, 9.271, 5.062], [1.445, 5.737, 12.574], [3.459, 3.967, 11.776], [8.258, 4.322, 11.522], [2.5, 8.381, 8.126], [2.096, 2.129, 6.461], [8.59, 2.023, 6.262], [3.623, 7.107, 10.479], [5.71, 4.23, 5.489], [5.738, 3.947, 8.753], [10.455, 6.202, 12.068], [9.614, 4.84, 12.347], [6.873, 2.103, 10.812], [0.93, 9.602, 12.248], [1.685, 7.072, 7.59], [0.053, 6.23, 5.852], [9.991, 10.393, 5.979], [1.025, 9.971, 6.204], [6.991, 4.664, 12.421], [6.66, 10.376, 8.44], [6.28, 5.552, 6.276], [3.852, 8.416, 7.244], [5.303, 1.534, 5.188], [3.381, 3.003, 6.036], [5.571, 2.79, 7.614], [1.128, 8.597, 5.376], [2.607, 1.256, 12.039], [5.718, 0.02, 5.635], [2.946, 6.941, 5.285], [9.31, 7.225, 18.779], [10.328, 8.818, 19.462], [6.743, 8.59, 21.858], [6.791, 6.989, 18.038], [0.222, 9.537, 17.686], [6.741, 3.343, 21.859], [8.285, 6.077, 15.685], [8.494, 3.017, 23.67], [8.493, 8.269, 23.671], [4.991, 4.458, 22.153], [6.504, 4.494, 17.794], [4.972, 7.027, 19.691], [6.845, 2.824, 16.669], [10.242, 8.592, 21.855], [1.5, 0.575, 23.618], [8.492, 9.706, 22.145], [3.482, 3.364, 19.073], [3.222, 0.3, 19.469], [6.41, 5.919, 16.262], [10.245, 0.617, 21.664], [4.994, 0.575, 23.617], [3.239, 3.344, 21.86], [8.543, 9.92, 19.947], [1.673, 4.645, 19.992], [4.993, 9.705, 22.146], [3.34, 5.206, 18.044], [1.49, 3.015, 23.678], [6.459, 9.791, 17.854], [7.518, 1.836, 18.288], [6.742, 5.868, 21.668], [3.242, 7.121, 23.25], [8.447, 4.777, 20.044], [3.241, 1.868, 23.245], [3.786, 1.355, 15.949], [10.242, 1.871, 23.246], [4.829, 1.75, 19.254], [9.956, 4.87, 15.977], [1.488, 8.268, 23.672], [1.492, 4.456, 22.152], [10.259, 5.633, 19.466], [4.965, 4.46, 20.071], [3.244, 0.621, 21.658], [0.93, 6.207, 16.149], [2.997, 6.465, 19.549], [4.988, 3.015, 23.674], [6.559, 5.614, 19.521], [5.131, 8.291, 18.066], [10.245, 3.34, 21.859], [8.485, 0.578, 23.615], [3.463, -0.065, 17.511], [1.498, 5.828, 23.622], [1.491, 9.708, 22.144], [1.118, 7.199, 19.757], [3.247, 5.871, 21.665], [3.24, 8.596, 21.863], [10.242, 5.867, 21.668], [8.494, 5.827, 23.623], [3.449, 2.781, 14.448], [6.599, 0.477, 19.411], [6.74, 0.618, 21.659], [4.993, 8.265, 23.671], [6.743, 7.119, 23.25], [2.767, -0.048, 15.051], [3.1, 7.963, 18.116], [10.242, 7.123, 23.247], [8.523, 3.089, 15.76], [5.781, 4.256, 15.349], [6.74, 1.87, 23.243], [8.494, 4.457, 22.15], [4.992, 5.825, 23.627], [0.206, 1.651, 12.626], [2.157, 1.96, 19.444], [8.495, 8.647, 16.5], [5.159, 3.809, 13.237], [1.768, 3.153, 13.079], [7.886, 7.484, 10.352], [8.579, 1.205, 13.818], [3.54, 5.662, 14.13], [1.518, 9.831, 20.068], [5.779, 1.403, 15.659], [1.931, 8.934, 16.412], [3.215, 2.851, 17.129], [2.659, 4.712, 15.975], [4.381, 10.106, 12.888], [10.182, 4.41, 17.872], [10.072, 7.466, 13.01], [10.096, 1.955, 19.173], [0.833, 3.788, 14.99], [4.953, 9.733, 19.981], [5.202, 7.505, 16.152]]}, "notes_on_the_results": {"known_limit": "Where our DFT code holds a lanthanide's 4f shell in the core, it uses pslibrary's PAW files with an added f projector. That projector was set by agreement with VASP, so a repeat in VASP isn't wholly independent. "}, "run_times": ["melt and quench of 2 cells with the learned potential PET-MAD, 64 runs (162 atoms): 3,016 to 5,166 s each on 4 vCPUs (AMD EPYC, Intel Xeon).", "r²SCAN relaxation in our DFT code, 126 runs (162 atoms): 286 to 3,027 s each on 16 vCPUs (AMD EPYC, Intel Xeon).", "HSE06 single point in our DFT code, 4 runs (162 atoms): 567 to 840 s each on 16 vCPUs (AMD EPYC)."]}